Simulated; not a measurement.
{"formula": "LaZrSb", "space_group": "I4/mmm", "property": "orbital make-up of the electronic states", "method": {"name": "r²SCAN+rVV10, with Löwdin's projections of the states", "program": "our DFT code", "known_error": "In our tests on 61 crystals, our DFT code and VASP agreed within 0.05 eV on a centre and 1 point on a share nine times in ten, but another choice of orbitals often changes a share by 10 to 60% of itself, and typically moves a centre by 0.1 eV, or by 0.3 for an early metal's d and 0.7 for a metal's p."}, "notes": ["Our DFT code projects the states on free atoms' orbitals, made orthogonal by Löwdin's method, and our own script averages over energy, so counts and shares are approximate.", "A shell's centre is the mean energy of the middle 80% of its filled states, over all its element's atoms, and its marks are the means around their 10% and 90% points. Its count includes its share of the bonds, so a formally empty shell has one too.", "Energies are from the Fermi level, and states are counted down to −12 eV, or −17 for La 5d, Zr 4d, Sb 5s and Sb 5p. A shell may have gaps between its marks, so its centre is a mean and needn't be a level. Weight in a distant band can pull a mark far out, and the centre too.", "Densities of states are of both spins, and are converged to about 5%, except beside narrow peaks and in dips. Those at the Fermi level are averaged over about 0.1 eV, so beside a steep edge they take in its tail.", "The rest of the states lies in shells that aren't named, such as most elements' outer s, or in no orbital, as between the atoms. Most metals' empty p shells aren't projected on, so their neighbours' counts and shares take in part of that weight.", "The d shell of La is wide enough to take in part of the neighbours' states, so its weight in the filled states and at the Fermi level can be too high.", "The f shell of La is empty in the free atom, so its count is mixed in from other states, and its weight in the filled states and at the Fermi level depends much on the projection.", "These states are calculated without spin–orbit coupling, which would split Sb 5p.", "The remaining notes are on the crystal's structure and ground state.", "r²SCAN+rVV10 can give a metal moments that are too large, or that the real one lacks, and can choose the wrong order."], "structure": {"cell": {"a": 4.366, "c": 17.593}, "sites": [["La", "4e", 0, 0, 0.1786], ["Zr", "4c", 0, 0.5, 0], ["Sb", "4e", 0, 0, 0.3786]], "relaxed_in": "r²SCAN+rVV10", "starting_structure": "a calculated one from the Alexandria database"}, "values": {"filled_shells": {"La 5d": {"electrons_per_atom": 2.3, "centre_eV": -1.93, "lower_mark_eV": null, "upper_mark_eV": -0.4}, "La 4f": {"electrons_per_atom": 0.1, "centre_eV": -1.69, "lower_mark_eV": -4.5, "upper_mark_eV": -0.3}, "Zr 4d": {"electrons_per_atom": 3.1, "centre_eV": -1.43, "lower_mark_eV": -4.3, "upper_mark_eV": -0.3}, "Sb 5s": {"electrons_per_atom": 1.4, "centre_eV": -9.74, "lower_mark_eV": -10.1, "upper_mark_eV": -8.8}, "Sb 5p": {"electrons_per_atom": 3.6, "centre_eV": -3.08, "lower_mark_eV": -4.2, "upper_mark_eV": -2.0}}, "states_at_the_fermi_level_per_eV_per_atom": 0.76, "mean_states_per_eV_per_atom_in_ranges_from_the_fermi_level": {"−1.5 to 0 eV": 0.82, "−0.3 to 0 eV": 0.66, "0 to 0.3 eV": 0.95, "0 to 1.5 eV": 0.86}, "shares_at_the_fermi_level_percent": {"Zr 4d": 46, "La 5d": 34, "Sb 5p": 3, "La 4f": 3, "the rest": 14}, "states_at_the_fermi_level_per_eV_per_atom_of_its_element": {"La 5d": 0.77, "La 4f": 0.063, "Zr 4d": 1.06, "Sb 5s": 0.007, "Sb 5p": 0.067}}, "ground_state": {"method": "r²SCAN+rVV10", "program": "our DFT code", "energy_above_hull_meV_per_atom": 51, "magnetic_order": "antiferromagnetic"}, "notes_on_the_results": {"notes": ["Part of La 5d lies far down, among the s bands, which pull its lower mark down to −6.0 eV, so that isn't given as a value.", "Within 1.5 eV of the Fermi level the density of states, per eV and atom and averaged over about 0.1 eV, is highest (1.40) at −0.65 eV. It stays above half of that from −0.97 to −0.18 eV. Within 1.5 eV of the Fermi level it is lowest (0.27) at the lower end of that range."]}, "run_times": {"this_property": ["Our DFT code, r²SCAN+rVV10 single point with density of states (12 atoms, 192 k-points, 900-point k-mesh for the density of states, spin-polarised): 63 s on 16 vCPUs (Intel Xeon)."]}}